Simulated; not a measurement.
{"formula": "BaCaAu4Bi2", "space_group": "R-3m", "property": "Bader charges", "method": {"name": "r²SCAN+rVV10, with Bader's analysis of the density", "program": "our DFT code", "known_error": "In our tests on over 100 crystals, our DFT code's and VASP's mean charges of an element differed by 0.01 e in the median, and by about 0.3 e at most, in perchlorates, where our DFT code's match a calculation with all the electrons."}, "notes": ["Sites are numbered by element in the order of the structure's list, and are given only where an element's atoms differ by 0.05 e or more.", "A Bader charge is not an oxidation state: in a salt it's usually smaller, and in an alloy it also counts how the atoms share the space.", "Our own script averages the atoms' charges, and gives any maximum of the density on a bond between two like atoms of a non-metal or metalloid to those atoms.", "Electrons between the atoms, as in an electride, count as an atom's unless the density has a maximum there.", "The values leave out spin–orbit coupling."], "structure": {"cell": {"a": 5.034, "c": 27.338}, "sites": [["Ba", "3a", 0, 0, 0], ["Ca", "3b", 0, 0, 0.5], ["Au", "6c", 0, 0, 0.1345], ["Au", "6c", 0, 0, 0.393], ["Bi", "6c", 0, 0, 0.2446]], "relaxed_in": "r²SCAN+rVV10", "starting_structure": "a calculated one from the Alexandria database"}, "values": {"mean_charges_e": {"Ba": 1.31, "Ca": 1.41, "Au": -0.78, "Bi": 0.21}, "charges_of_unlike_sites_e": {"Au1": -0.74, "Au2": -0.83}, "mean_basin_volumes_Å3": {"Ba": 25.3, "Ca": 12.5, "Au": 27.0, "Bi": 27.0}}, "ground_state": {"method": "r²SCAN+rVV10", "program": "our DFT code", "energy_above_hull_meV_per_atom": 136, "magnetic_order": "none"}, "run_times": {"this_property": ["Our DFT code, r²SCAN+rVV10 single point with Bader charges (8 atoms, 500 k-points): 44 s on 4 vCPUs (Intel Xeon)."]}}